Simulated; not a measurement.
{"formula": "BiOCl", "space_group": "P4/nmm", "property": "the electronic and static permittivities, Born charges and optical vibrations at Γ", "method": {"name": "the dielectric response, starting from the crystal as relaxed in r²SCAN", "program": "our DFT code", "run_in": "r²SCAN", "as_run": ["Our DFT code calculated the response to a field and the vibrations at Γ by perturbation theory in r²SCAN, for the relaxed crystal."], "by_quantity": ["birefringence: r²SCAN, of the electrons alone, at long wavelengths; in size", "refractive index: r²SCAN, of the electrons alone, at long wavelengths"], "in_general": "Perturbation theory gives the electronic permittivity and, except in most magnets, the Born charges. Where it can't take the ground state's functional, another stands in. Harmonic vibrations give the ions' part. Against measurements, r²SCAN's electronic permittivity was typically 5% off (HSE06's 2%), at worst 31% high or 66% low, and the top frequency 3%. Across 120 crystals, r²SCAN's static permittivity was typically 4% off below 20, and 21% above. Our DFT code gives the electrons' response and force constants. A repeat uses VASP. Our own scripts take slopes where runs give only forces or Berry phases, impose symmetry and sum rules, find the modes, and apply Gonze and Lee's formulas."}, "notes": ["Our DFT code calculated the response to a field and the vibrations at Γ by perturbation theory in r²SCAN, for the relaxed crystal."], "values": {"electronic_permittivity": 5.42, "static_permittivity": 49.7, "refractive_index": 2.328, "birefringence": 0.329, "lowest_optical_vibration_at_Γ_in_cm⁻¹": 66, "highest_vibration_at_Γ_without_the_longitudinal_shift_in_cm⁻¹": 487, "highest_vibration_at_Γ_with_the_longitudinal_shift_in_cm⁻¹": 538}, "structure": {"origin_choice": 2, "cell": {"a": 3.894, "c": 7.581}, "sites": [["Bi", "2c", 0.25, 0.25, 0.1657], ["O", "2a", 0.75, 0.25, 0], ["Cl", "2c", 0.25, 0.25, 0.6555]], "relaxed_in": "r²SCAN", "starting_structure": "a measured one from the Crystallography Open Database"}, "notes_on_the_results": {"notes": ["Electronic permittivity ε∞, with the ions held: 5.92 in the plane of a and b and 4.42 along c, with a mean of 5.42. Well below the gap and above the vibrations, the mean gives a refractive index of 2.328, and the birefringence is 0.329, with the lower index for a field along c.", "Born charges in e, as means over directions: Bi +4.71 (principal values +3.29, +5.42 and +5.42), O −2.88 (principal values −3.33, −3.33 and −1.98), Cl −1.83 (principal values −2.09, −2.09 and −1.31).", "Static permittivity, with the ions free and the cell held: 69.5 in the plane of a and b and 10.0 along c, with a mean of 49.7. Of the 44.2 that the ions add to the mean, 38.4 comes from the vibration at 77 cm⁻¹ (kinetic energy 79% Cl and 18% Bi) and 3.95 from that at 285 cm⁻¹ (90% O). The polar vibrations' mean frequency, weighted by what each adds and taken over inverse squares, is 82 cm⁻¹.", "Optical vibrations at Γ, without the longitudinal shift, in cm⁻¹: 66 (×2), 77* (×2), 133*, 135 (×2), 144, 197, 285* (×2), 399, 448 (×2), 487*. Those marked * are infrared-active. The lowest one's kinetic energy is 100% Bi, and the highest one's 94% O. With the field that a long polar wave brings, the highest frequency in any direction is 538 cm⁻¹."]}, "run_times": {"this_calculation": ["Our DFT code, r²SCAN DFPT Γ-point phonons, permittivity and Born charges with their ground state (6 atoms, 72 k-points, 144-point k-mesh for the field's response in a reduced basis): 3.5 min on 4 vCPUs (Intel Xeon)."]}}